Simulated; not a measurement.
{"material": "amorphous SiO₂/largely crystalline HfO₂ with an oxide layer of 75% Ba and 25% Y", "family": "dipole layers between amorphous silica and largely crystalline hafnia", "design": {"dopant": "Ba", "codopant": "Y", "share": 25}, "added_cations_1e14_per_cm2": {"Ba": 5.44, "Y": 1.81}, "method": "Learned potentials made this structure. NEP89 quenched the two films, and PET-MAD relaxed them, and then, with every mass set to 25 u, melted the middle of the stack at 5000 K, held it at 3200 K for 4.5 ps, cooled it to 1400 K in 9 ps and then to 100 K, and relaxed it. r²SCAN at 500 eV (PAW, Γ point, dipole correction) then relaxed it for up to 12 steps, towards 0.12 eV/Å. Atoms tagged 0 stayed where the potentials put them, and those tagged 2 moved as one body. The undoped stacks' and crystalline oxides' values were calculated beforehand in the DFT code, with the same PAW files. A threshold shift is the vacuum step of a blank, which is the same stack with a layer of HfO₂, less this stack's.", "check_against_measurements": "This method missed its check: for six elements, differences between mean shifts were 0.32 V off, where 0.25 was allowed and predicting no change gives 0.44. That supports a large change's direction, and not its size. The other quantities are unchecked. No measured shift was compared for Ba. Measured with Y alone, in other stacks: −0.14 V for 0.1 nm of its oxide, and −0.22 V for 0.7 nm (Zheng et al., IEEE Transactions on Electron Devices, 2022).", "limits": "There is no silicon channel, gate metal or fixed charge, and the layer was put at the interface by hand. The potentials have no explicit long-range electrostatics. PET-MAD's energies favour large dipoles more than r²SCAN's do, so it probably exaggerates differences between layers. The slab's free faces can set its gap. The melt's height is fixed by an assumed volume for each oxide, which the added thickness mostly repeats.", "note": "This is one small glass. Its step scatters from glass to glass by 0.6 to 1.2 V, depending on the layer, so only the mean of many is a prediction. A state's shares are as the DFT code divides it among the atoms, and another division would give other shares.", "zero_of_the_shifts": "The blank only adds HfO₂ to HfO₂, which should shift nothing, yet its vacuum step lies 0.26 ± 0.05 V from that of the stack with no layer, for an unknown cause. So the zero of these shifts is unsure by about that much, and those from the blank were mostly more negative than the measured ones.", "threshold_shift_of_all_cells_V": {"mean": -1.22, "standard_error": 0.086, "cells": 128, "mean_from_the_stack_with_no_layer": -0.955}, "r2SCAN": {"vacuum_step_hafnia_less_silica_eV": -0.753, "slab_gap_eV": 4.388, "highest_filled_state_shares": {"O": 0.94, "Si": 0.0, "Hf": 0.02, "Ba": 0.02, "Y": 0.02}, "lowest_empty_state_shares": {"O": 0.4, "Si": 0.0, "Hf": 0.6, "Ba": 0.0, "Y": 0.0}, "threshold_shift_V": -1.143, "largest_force_left_eV_per_angstrom": 0.108, "dopants": {"Ba": {"effective_coordination_number": 5.83, "oxygen_bond_angstrom": 2.716, "share_of_its_oxygens_on_Si": 0.55, "share_of_its_oxygens_on_Hf": 0.58}, "Y": {"effective_coordination_number": 4.74, "oxygen_bond_angstrom": 2.235, "share_of_its_oxygens_on_Si": 0.62, "share_of_its_oxygens_on_Hf": 0.25}}, "Si_O_Si_bridges": 42, "oxygens_on_one_Si": 12, "O_O_bonds": 0}, "structure_from_the_learned_potentials": {"cell_angstrom": [10.5, 10.5, 30.0], "elements": "O O O O Si Si O Si Si Si Si O O Si O O O O Si O O O Si O O O Si Si O Si Si Si Si O O O O Si O O O Si O Si O O O O Si O O O O O O Si Si O Si O O O O O Si O O O O Si O O Hf O O O O O O O O O O O O O O Hf O Hf O Hf O O Hf O O O O O Hf Hf O Hf O O O O O Hf O Hf Hf Hf O Hf O Hf O Hf O O O O O O Hf Hf Hf O Hf O O O Hf Hf Hf O O O O Hf Hf O O Ba O O O O Ba Y Ba Ba O Ba O O Y O Ba", "tags": "11100110101111110100100100100100010101110111101110000011010011101010010111211112112221122211221212112121222222211222121212121112221211212112111211111111111111111", "positions_angstrom": [[1.226, 4.581, 11.511], [1.468, 3.176, 17.242], [0.571, 8.206, 12.35], [1.158, 9.436, 7.495], [10.282, 9.322, 8.301], [7.887, 6.577, 11.982], [4.023, 10.3, 11.092], [3.871, 9.848, 6.809], [1.364, 1.419, 12.949], [7.702, 5.45, 6.761], [4.424, 0.027, 9.528], [4.68, 6.88, 11.374], [0.87, 6.792, 10.125], [0.184, 9.358, 13.426], [4.93, 6.163, 13.955], [8.335, 3.311, 15.054], [6.388, 6.367, 6.562], [2.809, 2.091, 12.931], [8.786, 3.986, 9.154], [4.925, 8.612, 6.639], [10.272, 4.513, 9.316], [4.45, 1.598, 9.131], [5.206, 7.167, 7.322], [8.52, 0.458, 10.449], [5.641, 7.363, 8.887], [8.546, 9.056, 5.721], [1.787, 4.419, 16.188], [4.771, 2.083, 7.618], [7.656, 3.997, 6.026], [1.046, 5.171, 10.042], [1.164, 9.407, 5.883], [3.706, 4.853, 8.218], [9.131, 0.048, 6.124], [4.791, 4.973, 9.492], [3.899, 6.18, 7.282], [8.134, 3.682, 10.563], [9.299, 10.493, 7.754], [7.21, 2.959, 11.668], [6.499, 10.04, 11.953], [6.284, 3.744, 12.667], [9.624, 7.906, 7.841], [9.404, 0.944, 11.73], [0.429, 1.457, 11.545], [6.91, 0.336, 10.587], [4.566, 8.738, 13.235], [0.422, 7.996, 5.475], [1.494, 10.346, 13.398], [6.953, 5.946, 10.792], [5.558, 6.302, 10.101], [3.931, 3.467, 7.386], [6.352, 2.299, 7.485], [4.395, 0.877, 6.574], [0.125, 0.099, 5.418], [2.744, 9.601, 5.624], [8.469, 2.124, 12.448], [4.928, 10.142, 12.468], [9.46, 7.758, 6.205], [9.406, 10.232, 12.807], [7.792, 2.586, 6.832], [8.871, 6.288, 5.985], [6.365, 1.844, 10.852], [6.04, 10.154, 9.403], [8.964, 7.427, 11.137], [8.246, 1.367, 5.842], [5.26, 7.294, 12.893], [8.867, 2.793, 8.043], [0.435, 2.088, 14.078], [2.251, 5.004, 8.916], [7.91, 5.144, 8.366], [10.485, 7.895, 10.87], [3.472, 9.816, 8.397], [0.007, 9.224, 9.906], [1.914, 2.764, 19.211], [3.306, 7.77, 18.908], [1.481, 9.52, 24.58], [4.984, 0.758, 13.602], [0.079, 2.183, 19.737], [3.313, 4.236, 18.992], [5.862, 6.087, 20.592], [6.724, 6.022, 24.582], [5.564, 9.81, 20.006], [5.626, 2.812, 15.488], [1.796, 7.77, 22.763], [9.539, 9.525, 24.53], [9.535, 6.03, 24.537], [8.419, 0.484, 18.669], [0.887, 4.588, 19.828], [5.576, 0.773, 24.151], [4.326, 4.28, 22.57], [8.168, 6.026, 23.06], [8.23, 9.464, 20.915], [4.715, 7.749, 20.389], [4.326, 0.773, 22.564], [7.052, 4.275, 22.767], [7.085, 6.023, 18.48], [7.051, 0.774, 22.766], [3.297, 6.078, 20.877], [4.282, 6.032, 24.528], [0.733, 7.367, 19.488], [3.018, 2.528, 20.967], [5.58, 4.274, 24.154], [4.25, 0.828, 20.477], [7.05, 7.774, 22.769], [4.806, 4.305, 20.343], [1.799, 0.773, 22.762], [9.578, 0.774, 22.576], [9.538, 2.524, 24.531], [6.725, 9.524, 24.582], [1.796, 4.276, 22.757], [2.914, 9.522, 23.046], [4.283, 9.525, 24.519], [9.312, 0.766, 20.408], [1.864, 9.267, 19.263], [0.333, 0.772, 24.157], [9.577, 4.276, 22.577], [5.576, 7.773, 24.155], [2.705, 0.779, 19.045], [0.334, 4.273, 24.158], [8.457, 5.535, 13.06], [0.331, 7.771, 24.161], [3.185, 9.445, 20.944], [1.48, 6.019, 24.581], [7.278, 5.986, 16.538], [1.481, 2.526, 24.574], [5.866, 7.718, 18.585], [3.211, 0.77, 15.957], [3.906, 2.097, 14.822], [2.916, 6.024, 23.049], [8.166, 9.524, 23.058], [4.283, 2.525, 24.518], [9.498, 4.158, 20.363], [6.725, 2.524, 24.578], [5.464, 2.348, 20.08], [5.787, 4.561, 18.579], [8.168, 2.524, 23.057], [9.526, 7.894, 20.439], [2.915, 2.525, 23.044], [8.348, 2.534, 20.95], [8.754, 6.052, 20.908], [9.578, 7.771, 22.576], [0.201, 9.749, 20.268], [2.21, 5.98, 19.122], [7.05, 9.429, 18.646], [4.325, 7.772, 22.566], [0.509, 4.907, 15.307], [10.129, 7.104, 16.563], [2.067, 5.776, 17.098], [6.864, 7.549, 12.806], [2.952, 3.889, 15.182], [1.519, 9.159, 17.372], [7.404, 0.818, 14.678], [6.692, 4.699, 14.798], [6.956, 2.537, 17.814], [0.674, 0.764, 16.351], [6.403, 10.095, 16.948], [4.082, 8.836, 16.373], [8.564, 4.563, 18.711], [8.483, 7.858, 18.687], [9.883, 3.961, 13.756], [10.235, 8.98, 14.889], [3.586, 4.456, 12.301]]}, "structure_after_r2SCAN": {"cell_angstrom": [10.5, 10.5, 30.0], "elements": "O O O O Si Si O Si Si Si Si O O Si O O O O Si O O O Si O O O Si Si O Si Si Si Si O O O O Si O O O Si O Si O O O O Si O O O O O O Si Si O Si O O O O O Si O O O O Si O O Hf O O O O O O O O O O O O O O Hf O Hf O Hf O O Hf O O O O O Hf Hf O Hf O O O O O Hf O Hf Hf Hf O Hf O Hf O Hf O O O O O O Hf Hf Hf O Hf O O O Hf Hf Hf O O O O Hf Hf O O Ba O O O O Ba Y Ba Ba O Ba O O Y O Ba", "tags": "11100110101111110100100100100100010101110111101110000011010011101010010111211112112221122211221212112121222222211222121212121112221211212112111211111111111111111", "positions_angstrom": [[1.214, 4.551, 11.5], [1.716, 3.156, 17.029], [0.614, 8.104, 12.334], [1.158, 9.436, 7.495], [10.282, 9.322, 8.301], [7.941, 6.523, 11.926], [4.088, 10.235, 11.06], [3.871, 9.848, 6.809], [1.475, 1.353, 12.836], [7.702, 5.45, 6.761], [4.456, 0.017, 9.5], [4.719, 6.84, 11.367], [0.897, 6.77, 10.091], [0.268, 9.321, 13.355], [5.017, 6.103, 13.936], [8.483, 3.259, 14.965], [6.388, 6.367, 6.562], [2.926, 2.012, 12.81], [8.786, 3.986, 9.154], [4.925, 8.612, 6.639], [10.27, 4.509, 9.311], [4.45, 1.598, 9.131], [5.206, 7.167, 7.322], [8.579, 0.406, 10.354], [5.641, 7.363, 8.887], [8.546, 9.056, 5.721], [2.005, 4.392, 15.976], [4.771, 2.083, 7.618], [7.656, 3.997, 6.026], [1.05, 5.154, 10.033], [1.164, 9.407, 5.883], [3.706, 4.853, 8.218], [9.131, 0.048, 6.124], [4.805, 4.963, 9.47], [3.899, 6.18, 7.282], [8.129, 3.662, 10.544], [9.299, 10.493, 7.754], [7.257, 2.872, 11.638], [6.578, 9.909, 11.829], [6.332, 3.637, 12.653], [9.624, 7.906, 7.841], [9.491, 0.878, 11.622], [0.516, 1.393, 11.441], [6.973, 0.265, 10.498], [4.658, 8.682, 13.208], [0.422, 7.996, 5.475], [1.596, 10.272, 13.261], [6.977, 5.914, 10.752], [5.579, 6.282, 10.082], [3.931, 3.467, 7.386], [6.352, 2.299, 7.485], [4.395, 0.877, 6.574], [0.125, 0.099, 5.418], [2.744, 9.601, 5.624], [8.558, 2.054, 12.354], [5.033, 10.06, 12.399], [9.46, 7.758, 6.205], [9.497, 10.16, 12.686], [7.792, 2.586, 6.832], [8.871, 6.288, 5.985], [6.425, 1.758, 10.817], [6.067, 10.151, 9.303], [8.991, 7.402, 11.077], [8.246, 1.367, 5.842], [5.334, 7.229, 12.872], [8.867, 2.793, 8.043], [0.548, 2.016, 13.97], [2.251, 5.004, 8.916], [7.91, 5.144, 8.366], [10.519, 7.863, 10.845], [3.472, 9.816, 8.397], [0.044, 9.206, 9.901], [2.237, 2.74, 18.973], [3.609, 7.738, 18.673], [1.834, 9.513, 24.343], [5.147, 0.683, 13.516], [0.387, 2.148, 19.436], [3.63, 4.223, 18.722], [6.165, 6.058, 20.356], [7.077, 6.014, 24.346], [5.879, 9.794, 19.805], [5.795, 2.71, 15.428], [2.149, 7.762, 22.526], [9.892, 9.518, 24.293], [9.888, 6.022, 24.3], [8.776, 0.43, 18.415], [1.233, 4.543, 19.642], [5.929, 0.765, 23.914], [4.679, 4.272, 22.333], [8.521, 6.018, 22.824], [8.544, 9.458, 20.674], [5.021, 7.721, 20.162], [4.679, 0.765, 22.328], [7.404, 4.267, 22.53], [7.38, 6.001, 18.307], [7.403, 0.766, 22.53], [3.611, 6.054, 20.643], [4.635, 6.025, 24.291], [1.043, 7.335, 19.29], [3.368, 2.548, 20.723], [5.933, 4.266, 23.918], [4.569, 0.809, 20.243], [7.403, 7.767, 22.532], [5.098, 4.256, 20.112], [2.152, 0.765, 22.526], [9.931, 0.766, 22.34], [9.891, 2.516, 24.295], [7.078, 9.517, 24.346], [2.149, 4.269, 22.52], [3.267, 9.514, 22.81], [4.636, 9.517, 24.283], [9.64, 0.753, 20.172], [2.17, 9.232, 19.062], [0.686, 0.764, 23.921], [9.93, 4.269, 22.341], [5.928, 7.766, 23.918], [3.006, 0.751, 18.844], [0.687, 4.265, 23.921], [8.54, 5.459, 12.958], [0.684, 7.763, 23.924], [3.511, 9.418, 20.715], [1.833, 6.011, 24.344], [7.529, 5.963, 16.361], [1.834, 2.518, 24.337], [6.17, 7.707, 18.376], [3.353, 0.735, 15.813], [4.088, 2.035, 14.7], [3.269, 6.016, 22.812], [8.519, 9.516, 22.822], [4.636, 2.517, 24.282], [9.832, 4.152, 20.128], [7.077, 2.516, 24.342], [5.793, 2.312, 19.858], [6.123, 4.506, 18.378], [8.521, 2.516, 22.82], [9.84, 7.88, 20.215], [3.268, 2.518, 22.808], [8.686, 2.528, 20.7], [9.061, 6.034, 20.672], [9.931, 7.763, 22.34], [0.514, 9.728, 20.06], [2.514, 5.952, 18.897], [7.353, 9.405, 18.457], [4.678, 7.765, 22.33], [0.717, 4.859, 15.101], [10.349, 7.028, 16.398], [2.296, 5.75, 16.875], [6.937, 7.48, 12.785], [3.167, 3.869, 14.97], [1.781, 9.129, 17.185], [7.578, 0.746, 14.598], [6.799, 4.622, 14.74], [7.351, 2.53, 17.633], [0.803, 0.723, 16.28], [6.64, 10.096, 16.797], [4.311, 8.809, 16.205], [8.927, 4.592, 18.469], [8.783, 7.834, 18.477], [10.0, 3.903, 13.629], [10.32, 9.016, 14.834], [3.59, 4.439, 12.288]]}, "run_times": ["melt and quench of 2 cells with the learned potential PET-MAD, 64 runs (161 atoms): 1,936 to 6,638 s each on 4 vCPUs (AMD EPYC, Intel Xeon).", "r²SCAN relaxation, 128 runs (161 atoms): 107 to 960 s each on 16 vCPUs (AMD EPYC, Intel Xeon).", "HSE06 single point, 4 runs (161 atoms): 423 to 945 s each on 16 vCPUs (AMD EPYC, Intel Xeon)."]}